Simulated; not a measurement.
{"formula": "TiVCo", "space_group": "Cmcm", "property": "Bader charges", "method": {"name": "r²SCAN, with Bader's analysis of the density", "program": "our DFT code", "known_error": "In our tests on over 100 crystals, our DFT code's and VASP's mean charges of an element differed by 0.01 e in the median, and by about 0.3 e at most, in perchlorates, where our DFT code's match a calculation with all the electrons."}, "notes": ["A Bader charge is not an oxidation state: in a salt it's usually smaller, and in an alloy it also counts how the atoms share the space.", "Our own script averages the atoms' charges, and gives any maximum of the density on a bond between two like atoms of a non-metal or metalloid to those atoms.", "Electrons between the atoms, as in an electride, count as an atom's unless the density has a maximum there.", "The remaining notes are on the crystal's structure and ground state.", "r²SCAN puts the magnetic metals Cr, Fe and Co too low in energy beside many of their compounds, so one that has been made can seem unstable, most of all where that element is among its competing phases.", "r²SCAN can give a metal moments that are too large, or that the real one lacks, and can choose the wrong order."], "structure": {"cell": {"a": 2.954, "b": 13.075, "c": 4.135}, "sites": [["Ti", "4c", 0, 0.0817, 0.25], ["V", "4c", 0, 0.757, 0.25], ["Co", "4c", 0, 0.4127, 0.25]], "relaxed_in": "r²SCAN", "starting_structure": "a calculated one from the Alexandria database"}, "values": {"mean_charges_e": {"Ti": 1.21, "V": 0.16, "Co": -1.37}, "mean_basin_volumes_Å3": {"Ti": 10.2, "V": 13.0, "Co": 16.7}}, "ground_state": {"method": "r²SCAN", "program": "our DFT code", "energy_above_hull_meV_per_atom": 43, "magnetic_order": "ferromagnetic"}, "run_times": {"this_property": ["Our DFT code, r²SCAN single point with Bader charges (6 atoms, 1,120 k-points, spin-polarised): 92 s on 4 vCPUs (AMD EPYC)."]}}